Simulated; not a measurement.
{"material": "amorphous Si₉₀Zn₁₀ oxide", "family": "silicate glasses and oxynitrides", "design": {"base": "Si", "second": "Zn", "second_percent": 10, "third": null, "third_percent": 0, "fourth": null, "fourth_percent": 0, "nitrogen": 0}, "nominal_atomic_percent": {"O": 65.52, "Si": 31.03, "Zn": 3.45}, "method": "One cell of this glass, which learned potentials quenched from the melt and DFT then relaxed. One cell's values scatter about the glass's. Springs kept the hot anions from pairing. So fast a quench leaves more disorder than a real glass has, and the composition may really crystallise or unmix. VASP then calculated the cells in r²SCAN+rVV10 at one k-point, without spin. A cell counts as relaxed if no force is over 0.15 eV/Å. A learned potential proposes how the ions follow a strain or a field, and directions in which it slides are pinned. That can leave one cell's modulus a fifth too high. The moduli are Voigt's averages, an upper bound. Neighbours are counted within 1.32 times the cation's usual distance to its three nearest anions, and their means are over the cations. The mean bond length averages each kind of bond's median. The formation energy is from the elements' crystals and molecules, whose runs had their own cutoff and k-meshes, with no correction. The electrons' responses are plain r²SCAN's. The spectrum is of independent electrons on a finer mesh, with the empty bands raised by HSE06's shift. Tauc's line is fitted where α is 30,000 to 200,000 per cm, and no gap is given where it ends well below the cells' lowest transitions. The index is at 633 nm, from ε∞ in a finite field, with that spectrum's dispersion.", "check_against_measurements": {"summary": "Against measurements on dense films and bulk glasses of oxides and oxynitrides, this method's mean error, and its root-mean-square error in a change, were: density 1% low and 5% (45 cases); Young's modulus 18% low and 21% (29 cases); index 1% high and 3% (34 cases); dielectric constant κ 3% low and 37% (76 cases); Tauc gap 13% low and 23% (31 cases, and 1 with no value). Over amorphous materials of all sorts, they were 1% high and 2% for 50 bond lengths, and 1% high and 13% for 53 coordination numbers. No formation energy or thermal conductivity was compared.", "properties": {"density": {"bar": "met", "least_change_taken_as_resolved": "12%"}, "Young's modulus": {"bar": "missed, with an error in a change of 21% (23% among films), against a bar of 11% and 64% for predicting no change", "least_change_taken_as_resolved": "26%"}, "refractive index": {"bar": "missed, with an error in a change of 4.1% among films, against a bar of 3.5% and 19% for predicting no change", "least_change_taken_as_resolved": "7%"}, "dielectric constant κ": {"bar": "missed, with an error in a change of 37% (45% among films), against a bar of 15% and 90% for predicting no change", "least_change_taken_as_resolved": "57%"}, "Tauc gap": {"bar": "missed, with an error in a change of 23%, against a bar of 9% and 39% for predicting no change", "least_change_taken_as_resolved": "26%"}, "mean bond length": {"bar": "missed, with an error in a change of 2.7% among films, against a bar of 2% and 22% for predicting no change", "least_change_taken_as_resolved": "4%"}, "mean coordination number": {"bar": "missed, with an error in a change of 13% (15% among films), against a bar of 10% and 69% for predicting no change", "least_change_taken_as_resolved": "17%"}}}, "atoms_in_the_cell": {"O": 66, "Si": 31, "Zn": 4}, "density_g_per_cm3": 2.431, "youngs_modulus_gpa": 51.107, "mean_coordination": 3.886, "mean_bond_length_angstrom": 1.642, "formation_energy_ev_per_atom": -2.843, "static_dielectric_constant": 4.242, "refractive_index": 1.493, "tauc_gap_ev": 5.373, "bulk_modulus_gpa": 32.465, "shear_modulus_gpa": 20.647, "electronic_dielectric_constant": 2.203, "hse06_gap_between_levels_at_gamma_ev": 4.746, "failures": [], "structure_from_the_learned_potential": {"cubic_cell_side_angstrom": 11.449, "positions_angstrom": {"O": [[5.556, 6.039, 3.213], [6.64, 4.012, 2.001], [0.104, 11.339, 7.36], [10.44, 9.252, 8.716], [8.461, 4.356, 9.091], [10.224, 5.172, 4.402], [10.648, 5.15, 7.75], [5.192, 7.94, 4.855], [4.076, 5.203, 11.122], [3.272, 7.495, 3.102], [4.271, 2.351, 8.06], [10.628, 2.928, 9.343], [8.202, 0.314, 6.504], [10.671, 5.272, 1.72], [5.905, 8.924, 9.592], [3.061, 2.949, 0.582], [0.743, 8.328, 2.673], [8.044, 10.335, 9.074], [2.65, 9.988, 2.693], [2.498, 3.715, 9.557], [6.4, 4.017, 10.752], [9.235, 3.385, 2.721], [1.025, 2.348, 2.719], [3.9, 9.014, 6.842], [3.532, 0.296, 1.005], [8.701, 9.185, 6.775], [2.763, 4.214, 6.994], [3.57, 5.831, 5.031], [8.238, 5.853, 2.726], [2.706, 3.395, 4.483], [8.17, 7.74, 8.914], [9.93, 2.533, 6.581], [1.024, 1.464, 5.221], [5.299, 1.168, 6.026], [0.169, 7.224, 0.343], [5.406, 1.858, 1.312], [9.697, 8.159, 1.971], [2.0, 8.861, 4.99], [6.073, 7.576, 7.334], [5.956, 6.304, 9.6], [6.253, 9.946, 6.087], [8.095, 10.134, 4.34], [0.968, 10.554, 9.793], [5.04, 3.864, 5.748], [1.379, 9.083, 7.588], [8.546, 2.416, 10.862], [7.652, 1.439, 2.193], [5.633, 11.387, 8.776], [7.419, 2.796, 5.918], [5.848, 2.328, 3.843], [10.29, 0.955, 2.202], [10.374, 0.505, 10.587], [5.131, 10.917, 2.949], [11.023, 2.693, 0.448], [1.455, 4.977, 0.204], [3.08, 0.967, 3.577], [11.187, 9.753, 0.554], [6.739, 2.271, 8.931], [4.524, 1.559, 10.374], [6.34, 6.226, 0.751], [6.65, 10.863, 11.247], [2.474, 11.125, 6.35], [0.971, 0.527, 0.72], [9.037, 1.355, 4.409], [10.532, 5.272, 10.453], [1.741, 1.897, 7.741]], "Si": [[3.504, 4.312, 5.565], [7.559, 3.287, 9.886], [7.901, 10.293, 5.925], [8.712, 1.783, 5.946], [2.421, 9.501, 6.425], [11.402, 5.616, 0.312], [1.293, 0.779, 6.676], [8.873, 9.121, 8.402], [6.54, 7.61, 8.898], [10.136, 2.117, 10.634], [2.141, 8.627, 3.384], [4.061, 1.704, 0.413], [0.341, 10.062, 8.37], [0.157, 11.019, 11.122], [3.562, 11.269, 2.543], [9.644, 4.963, 2.946], [5.672, 5.447, 10.93], [6.403, 2.516, 2.375], [4.398, 6.792, 4.03], [6.739, 5.604, 2.198], [2.81, 3.046, 8.124], [11.174, 8.363, 1.385], [6.549, 10.42, 9.736], [2.752, 4.249, 11.067], [9.117, 1.808, 2.906], [0.163, 1.664, 1.545], [5.351, 8.576, 6.321], [1.943, 2.054, 4.02], [5.312, 1.51, 8.964], [10.119, 4.484, 9.072], [5.899, 2.535, 5.471]], "Zn": [[5.373, 11.303, 4.79], [8.95, 9.066, 3.245], [10.265, 4.364, 6.093], [6.373, 11.328, 1.499]]}}, "structure_relaxed_by_dft": {"cubic_cell_side_angstrom": 11.433, "positions_angstrom": {"O": [[5.545, 6.039, 3.201], [6.617, 4.006, 1.989], [0.08, 11.312, 7.347], [10.433, 9.226, 8.733], [8.449, 4.344, 9.058], [10.213, 5.166, 4.395], [10.652, 5.153, 7.739], [5.177, 7.96, 4.83], [4.069, 5.173, 11.122], [3.252, 7.48, 3.085], [4.242, 2.336, 8.049], [10.622, 2.928, 9.326], [8.206, 0.321, 6.51], [10.655, 5.273, 1.719], [5.9, 8.895, 9.573], [3.036, 2.921, 0.583], [0.711, 8.311, 2.684], [8.032, 10.304, 9.051], [2.625, 9.978, 2.708], [2.479, 3.699, 9.554], [6.391, 4.0, 10.727], [9.216, 3.381, 2.714], [1.019, 2.374, 2.72], [3.902, 9.021, 6.831], [3.537, 0.267, 0.993], [8.721, 9.17, 6.764], [2.749, 4.213, 6.991], [3.579, 5.837, 5.037], [8.224, 5.844, 2.724], [2.719, 3.397, 4.481], [8.16, 7.702, 8.89], [9.949, 2.533, 6.574], [1.014, 1.474, 5.21], [5.311, 1.163, 6.032], [0.165, 7.224, 0.331], [5.38, 1.851, 1.332], [9.657, 8.168, 1.931], [1.99, 8.835, 4.991], [6.061, 7.547, 7.308], [5.929, 6.276, 9.573], [6.266, 9.93, 6.097], [8.084, 10.133, 4.339], [0.986, 10.561, 9.776], [5.041, 3.862, 5.762], [1.38, 9.064, 7.59], [8.527, 2.409, 10.832], [7.643, 1.429, 2.19], [5.615, 11.354, 8.755], [7.429, 2.803, 5.918], [5.854, 2.332, 3.85], [10.286, 0.953, 2.203], [10.365, 0.508, 10.577], [5.119, 10.894, 2.959], [10.995, 2.704, 0.45], [1.447, 4.97, 0.211], [3.072, 0.981, 3.555], [11.199, 9.758, 0.562], [6.726, 2.262, 8.885], [4.544, 1.562, 10.362], [6.337, 6.214, 0.737], [6.648, 10.856, 11.225], [2.447, 11.112, 6.338], [0.992, 0.558, 0.712], [9.032, 1.353, 4.408], [10.498, 5.262, 10.446], [1.713, 1.892, 7.737]], "Si": [[3.507, 4.318, 5.569], [7.543, 3.274, 9.849], [7.909, 10.283, 5.932], [8.718, 1.786, 5.948], [2.414, 9.486, 6.421], [11.382, 5.614, 0.309], [1.265, 0.78, 6.664], [8.87, 9.087, 8.394], [6.527, 7.578, 8.873], [10.119, 2.119, 10.615], [2.12, 8.608, 3.384], [4.052, 1.687, 0.41], [0.342, 10.044, 8.366], [0.177, 11.02, 11.108], [3.55, 11.247, 2.541], [9.629, 4.959, 2.94], [5.66, 5.427, 10.909], [6.395, 2.51, 2.376], [4.388, 6.796, 4.019], [6.725, 5.595, 2.19], [2.786, 3.041, 8.116], [11.153, 8.361, 1.375], [6.537, 10.395, 9.717], [2.739, 4.23, 11.063], [9.106, 1.802, 2.903], [0.167, 1.68, 1.544], [5.348, 8.568, 6.309], [1.943, 2.065, 4.015], [5.3, 1.497, 8.932], [10.106, 4.482, 9.055], [5.904, 2.536, 5.479]], "Zn": [[5.394, 11.278, 4.79], [8.949, 9.06, 3.249], [10.27, 4.372, 6.081], [6.342, 11.302, 1.492]]}}, "run_times": ["melt and quench on the learned potential PET-MAD-S 1.6 (with VASP's single points, to correct its pressure), 6 runs (99 to 101 atoms): 4,274 to 6,325 s each on 4 vCPUs (AMD EPYC, Intel Xeon).", "r²SCAN+rVV10 relaxation in VASP, 6 runs (99 to 101 atoms): 655 to 2,106 s each on 16 vCPUs (AMD EPYC, Intel Xeon).", "r²SCAN response to a field in VASP, 4 runs (99 to 101 atoms): 728 to 2,716 s each on 16 vCPUs (AMD EPYC, Intel Xeon).", "r²SCAN response to a field in VASP (again, by damped steps, as the Born charges had missed their sum rule), 2 runs (99 to 101 atoms): 2,381 to 3,286 s each on 16 vCPUs (AMD EPYC).", "r²SCAN+rVV10 force constants in VASP, 4 runs (99 to 101 atoms): 1,135 to 1,868 s each on 16 vCPUs (AMD EPYC).", "r²SCAN+rVV10 elastic constants in VASP, 6 runs (99 to 101 atoms): 1,935 to 3,060 s each on 16 vCPUs (AMD EPYC).", "HSE06 levels in VASP, 4 runs (99 to 101 atoms): 161 to 224 s each on 16 vCPUs (AMD EPYC, Intel Xeon).", "r²SCAN optical spectrum in VASP, 4 runs (99 to 101 atoms): 376 to 1,190 s each on 16 vCPUs (AMD EPYC, Intel Xeon)."]}